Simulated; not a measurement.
{"film": "Ir", "face": "Ir(111)", "precursor": "IrCp(CO)2", "co_reactants": ["O2", "NH3"], "abbreviations": {"CpH": "cyclopentadiene, C5H6", "Cp": "cyclopentadienyl, C5H5"}, "about": "A calculated cycle of thermal atomic layer deposition (ALD), in growth on one face of the film itself, so it says nothing of nucleation on another material. Its values are calculated, and use a measurement only where they say so. The precursor and the process may never have been tried, and volatility wasn't calculated. * marks an adsorbed species, (g) a gas and (s) a solid. Formulas show which atoms are joined, and no multiple bonds.", "caveat": "In rev-vdW-DF2's tests of this slab with Cl, CO and an adatom, a finer k-mesh than the energies' moved an energy of adsorption by up to 0.02 eV (1.0%), a wider cell (where the site was the same) by 0.05 eV (2.3%), and more held layers by 0.06 eV (2.9%), where the percentages are of those energies' mean size.", "series": ["Thermal ALD on Ir(111) with O2 and then NH3, in which the metal's precursor changes", "Thermal ALD on Ir(111) from IrCp(CO)2, in which the co-reactant changes", "Thermal ALD from IrCp(CO)2 and O2 and then NH3, in which the film or its face changes"], "conditions": "IrCp(CO)2 at 10 Pa for 2 s, then O2 at 100 Pa for 10 s, then NH3 at 100 Pa for 10 s, each followed by 5 s in vacuum.", "method": {"slab": "The slab was cut from the crystal at rev-vdW-DF2's lattice (a = 3.859 Å), and is 11.1 Å thick, with its lowest 67% of atoms held.", "dft": "Plane-wave PAW DFT in our DFT code. Each adsorbed fragment and each step was calculated alone on a slab about 11 to 14 Å wide. Learned potentials proposed poses and paths, and rev-vdW-DF2 gave the structures and the adsorbates' harmonic vibrations. r²SCAN+rVV10, optB88-vdW and RPBE are single points on those. optB88-vdW is close kin to rev-vdW-DF2, so their agreement shows little. RPBE has no dispersion, and can leave a molecule unbound on those structures, which acts as a false barrier to its landing, so its kinetics means little for bulky precursors.", "network": "The steps were listed by rule: the loss of each ligand, the scissions of small fragments, chosen transfers of H and of ligands, and the ways to volatile products. A step outside that list may be faster. A metal complex or silane that any of our cycles doses is taken only in the pose in which it lands, even where a step makes it on the face. Some have a form that is lower by 0.2 to about 2 eV, so such a step can be far too slow. A larger ligand breaks down only by the one or two routes that a rough search with the learned potential PET-MAD found easiest, and takes H in one order. That choice matters: for one Ru precursor, adding other cycles' carbon fragments cut the growth 7 to 600 times, and the precursor's own deposition thousands of times.", "rates": "Harmonic transition-state theory, on the adsorbates' own modes less a saddle's lowest, with those under 50 cm⁻¹ raised to that, and ideal gases with their full entropy. There's no tunnelling, and equivalent paths count once. Diffusion and a molecule's landing in its adsorbed state are assumed to have no barrier. An atom joins or leaves a solid, with no barrier, as a bare adatom. On a flat face a lone one usually lies well above the solid, so the last ligand may leave more easily at a real step or island. A metal atom can also do so with one of the face's O, as at a kink, and in a further run with one halogen. Either can give etching, which may or may not be real. Where DFT's layers of a compound film's own elements, or of Al or Zn, gather into islands, atoms also pass straight between those and the solids, which can speed etching as well as growth, though a step's values are a lone adatom's. Other atoms first have to leave theirs.", "simulation": "Our own mean-field rate equations, with 15 sites a nm² and nothing fitted to measurements, ran from the clean face for up to 100 cycles. Residues can go on building up for thousands, so even a growth that isn't marked as still changing may later fall, or stop. By-products never return, one with a metal, Si or B but no C or H leaves no faster than its vapour pressure in that functional allows (where it isn't also a reactant, and the calculated solids and 100 Pa of O2 can make it up; RPBE's is often many powers of ten above the others', and can give false etching), and the face keeps its structure. In a cycle, residues stay on top and block the face, and a solid that their chemical potentials favour is only noted. The precursor was also run by itself, on the steps that all its cycles on this face share, and once more with its metal's carbides, nitrides, oxides and phosphides free to grow and one atomic layer of the film within reach. Any carbon of its own can also become graphite, with no barrier, in a third such run, and in no other. In those three its own O, and its N except on a nitride, are crowded as its other fragments are. No other solid has a surface of its own, so the model can miss the growth of an oxide that ends a real window. The cycles ended sooner only where they repeated exactly, or were very slow to integrate. Any others are marked as still changing if their deposit varied by over 5% plus 0.005 atoms a nm² in the last 30, unless they swing. A swing's mean can depend on the time steps. Bare foreign adatoms that are under 1e-20 a site name no solid, unless the face also holds islands of them, or bare carbon chains.", "crowding": "A fragment's binding weakens as in DFT's layers of it, or of one with the same two or more atoms other than H, and steeply beyond the densest, which a small cell can make too sharp for a large ligand. Any other, and NH3, is raised by the layer's spreading pressure times its van der Waals footprint, and if it's volatile by at most its binding. Any attraction in DFT's layers is left out, unless single atoms gather into islands. A gas with a calculated vapour pressure counts as volatile above 1e-4 Pa, a sharp switch that can itself start or stop the growth. Only this cycle's own layers lend their curves, so another cycle on this face may crowd the same fragment differently. A molecule that may lie on top of the layer takes almost no room, so one that evaporates slowly can pile up past a layer. A metal complex's saddle is raised as its reactants are, and any other by the mean of its two sides. There are no hydrogen bonds between unlike species, so NH3 and H2O are hindered too much. In 5678 of our rev-vdW-DF2 calculations of a fragment or a saddle in a layer of another, made after this rule was chosen, the mean rise was 0.52 eV, and 0.80 eV by this rule, whose mean error was 0.50 eV (77% of the rises' mean size). 40% of those layers were of O, CO, Cl or F, and 75% on pure metals. A full layer can jam, since a step's products need their whole size in it, which can give a false lack of growth. Growth can be very sensitive to those sizes: making one residue 7% smaller cut one cycle's a hundredfold, and giving fragments that differ only in H their own sizes, in place of one, moved some onsets by over 200 K, in several functionals alike. The model also assumes that H crowds only H, that bare metal atoms crowd only each other, that a co-reactant's own O, N, halogen, Si, B, Al or Zn species crowd only each other (but for O beside a halide or oxide precursor), and that all the rest crowd each other. In DFT's layers those groups do crowd each other. The assumption stands in for a real layer's defects and for reactions on top of it, so the groups' amounts can add up to more than a real face holds. One further run has a single group. Where a layer was calculated in two cells, and its lone fragment binds more strongly in the wider one than in the narrower, that gain is left out, as is any smaller repulsion."}, "checks_against_measurements": ["This model missed our pass mark against published processes (70% of each outcome right, and temperatures within 50 K, better than guessing their median and 75% in order). So did an earlier version, whose cases guided its changes. It ran at its own doses, on flat faces, and is fitted to no case, but wasn't built blind to any. Growth counted, self-limited or not, at any temperature that the paper tried, unless one foreign solid stayed favoured. The figures are rev-vdW-DF2's. Its new cases are too few for a pass. Of 6 processes that grew the metal, it grew it in 3, but all of those are just old cases with one more dose. In 6 that grew an oxide or a nitride, it grew no metal, but nothing else either. For 7 precursors, its temperatures of decomposition were a mean 219 K from the published ones (42% of the absolute temperature; +162 K with its sign), or 120 K (23%; +40 K) if their carbon can become graphite, against 85 K for guessing their median. Many of the published ones are only upper bounds, and one is disputed. On the old cases, which are no test of the changes, it grew the metal in 19 of the 24 that did (RPBE in 4, and rev-vdW-DF2 in 2 if every adsorbate crowds every other), and wrongly in 3 of the 11 that didn't. It was off by 78 K (16%; +58 K) in 18 lowest reported temperatures of growth, against 47 K for guessing, and by 267 K (50%; +255 K) in 8 of decomposition, or 126 K (24%; +37 K) with graphite, against 86 K. Temperatures outside 50 to 650 °C count as those ends, and without graphite 9 of the 15 precursors didn't decompose below 650 °C. Most of the processes that grew the metal burn the ligands of Ru, Rh or Ir, and none confirms the model's growth from a chloride, or of a silicide or an aluminide.", "Against the tabulated enthalpies of 26 whole reactions of 12 precursors (halides, carbonyls and RuO₄), for each molecule of precursor, the mean absolute error was 1.57 eV (47% of the mean size) in rev-vdW-DF2, 1.59 (47%) in r²SCAN+rVV10, 1.94 (57%) in optB88-vdW and 1.76 (52%) in RPBE. Every one was too far uphill in every method, so the methods' spread doesn't show this error. VASP repeated three of them in all but RPBE, and was a further 0.05 to 0.36 eV uphill (2% to 13% of the error). In rev-vdW-DF2, 93 differences between them of over 0.3 eV (5.1 on average) were 15% off, and 95% had the right sign. So rev-vdW-DF2 missed our pass mark (0.5 eV and 15%). For 3 that burn two precursors' ligands, the mean absolute error was 5.53 eV (8.9% of the mean size) in rev-vdW-DF2, 4.46 (7.1%) in r²SCAN+rVV10, 5.67 (9.1%) in optB88-vdW and 4.88 (7.8%) in RPBE. So rev-vdW-DF2 missed our pass mark (the same).", "Against 15 barriers of small molecules on Ru, Rh, Ir and NiAl, derived from measurements (three are those of functionals that match molecular beams, one of them RPBE), the mean absolute error was 0.41 eV (46% of the mean size) in rev-vdW-DF2, 0.50 (55%) in r²SCAN+rVV10, 0.35 (39%) in optB88-vdW and 0.16 (18%) in RPBE. On average rev-vdW-DF2 put the 7 from the gas 0.56 eV (77%) too low, the 5 splittings on the surface 0.29 eV (31%) too low and the 3 recombinations 0.28 eV (22%) too high. In rev-vdW-DF2, 29 differences between them of over 0.2 eV (0.87 on average) were 58% off, and 86% had the right sign. So rev-vdW-DF2 missed our pass mark (0.2 eV and 25%, with differences under 50% off and 85% right in sign). RPBE met it. Trends between faces are barely tested. No measured case had a halogen, a precursor or a large ligand, or was on Mo or a silicide.", "Against 9 binding energies of H, O and small molecules on Ru, Rh and Ir, derived from measurements, the mean absolute error was 0.33 eV (29% of the mean size) in rev-vdW-DF2, 0.49 (43%) in r²SCAN+rVV10, 0.33 (29%) in optB88-vdW and 0.29 (25%) in RPBE. In rev-vdW-DF2, all of them were too strong. RPBE's error is mostly that of NH₃ and two alkanes, which it binds too weakly or not at all. In rev-vdW-DF2, 7 differences between them of over 0.2 eV (0.61 on average) were 25% off, and 100% had the right sign. So rev-vdW-DF2 missed our pass mark (0.2 eV and 25%, with differences under 50% off and 85% right in sign). Trends between faces are barely tested. No measured case had a halogen, a precursor or a large ligand, or was on Mo or a compound."], "this_network": {"fragments": 96, "steps": {"with a saddle": 170, "with an estimated top": 2, "left out for want of a value": 1}, "layers": 18, "left_out": ["CH3CH* + O* → CH3C* + OH*"]}, "how_steps_are_given": "Each functional's list is the reaction energy and the barrier (electronic, in eV), and log10 of the rate constant per second at 200, 300 and 400 °C. All are for the bare face, and count from reactants that lie apart, so crowding changes them. A rate is the constant times each reactant's coverage, and a landing's is for one site at its dose's pressure. The bonds and the prefactor are rev-vdW-DF2's, and the prefactor goes with the electronic barrier at 300 °C. The lists of fastest steps rank only scissions, chosen transfers and desorption, and not additions or most other reverse steps, which may be faster.", "cycle": {"simulation": "rev-vdW-DF2's at 300 °C", "outcome": "self-limited growth", "its last cycle's balance for each Ir atom, to two figures, without traces but with side reactions, which an endless supply of gas can make huge": "IrCp(CO)2(g) + 5.4 O2(g) + 1.7 NH3(g) → Ir(s) + 0.17 CpH(g) + 3.7 CO2(g) + 0.11 C2H2(g) + 0.18 HCN(g) + 2.1 CO(g) + 1.3 H2(g) + 0.53 N2(g) + 0.42 NO(g) + 3 H2O(g)", "route": "One closed route along that cycle's net flows, for one unit of Ir. Others run beside it, so its net reaction needn't be the balance. On balance this route takes up no NH3.", "net": {"reaction": "IrCp(CO)2(g) + 23/4 O2(g) → Ir(s) + 5 CO2(g) + 2 CO(g) + H2(g) + 3/2 H2O(g)", "electronic energy, and free energy at 200, 300 and 400 °C with each gas at 1 bar, in eV": {"rev-vdW-DF2": [-22.8, -24.5, -24.83, -25.17], "r²SCAN+rVV10": [-22.42, -24.12, -24.45, -24.79], "optB88-vdW": [-22.93, -24.62, -24.96, -25.29], "RPBE": [-22.32, -24.01, -24.35, -24.68]}, "agreement": "The functionals agree on the sign at 300 °C, where they differ by up to 0.61 eV, or 2% of its mean size.", "by_other_methods": {"about": "Enthalpy at 298 K, partly from measurement. The gases and the solid's free atoms are in each method, in Gaussians, with rev-vdW-DF2's vibrations. The atoms condense by their elements' measured enthalpies of sublimation (CRC Handbook, 2000), and a compound forms from its elements in rev-vdW-DF2. It has no spin–orbit coupling, whose lowering of a heavy atom would put deposition further downhill. No rate or simulation uses it. Against the tabulated enthalpies of 12 reductions of gaseous halides and oxides by H₂, the mean absolute error was 0.46 eV (20% of the mean size) in ωB97M-V, 0.55 (23%) in ωB97M(2) and 0.35 (15%) in CCSD(T). So ωB97M-V missed our pass mark (0.5 eV and 15%). On the 26 reactions by which the slabs' methods were checked, the mean absolute error was 0.72 eV (21% of the mean size) in ωB97M-V, 0.85 (25%) in ωB97M(2) and 0.32 (9.4%) in CCSD(T). On the 3 that burn ligands, the mean absolute error was 1.68 eV (2.7% of the mean size) in ωB97M-V, 1.68 (2.7%) in ωB97M(2) and 0.32 (2.1%) in CCSD(T) (on the 1 that gave a value). No scored case had Rh or Ir.", "enthalpy_at_25_°C_eV": {"CCSD(T)": -24.44, "ωB97M-V": -24.21, "ωB97M(2)": -23.56}}}, "doses": [{"dose": "IrCp(CO)2", "sum": "IrCp(CO)2(g) → Ir(s) + CCHCHCHC* + 2 CO(g) + H2(g)", "steps": [{"step": "IrCp(CO)2(g) → IrCp(CO)2*", "rev-vdW-DF2": [-3.55, 0.0, 3.7, 3.6, 3.6], "r²SCAN+rVV10": [-4.08, 0.0, 3.7, 3.6, 3.6], "optB88-vdW": [-3.45, 0.0, 3.7, 3.6, 3.6], "RPBE": [-1.36, 0.0, 3.7, 3.6, 3.6]}, {"step": "IrCp(CO)2* → IrCp(CO)* + CO*", "rev-vdW-DF2": [-0.35, 0.32, 9.5, 10.2, 10.7], "r²SCAN+rVV10": [-0.42, 0.3, 9.7, 10.4, 10.9], "optB88-vdW": [-0.41, 0.27, 10.1, 10.7, 11.1], "RPBE": [-0.88, 0.0, 13.0, 13.1, 13.1], "bonds_at_the_saddle": "Ir–C 2.41 Å", "log10_prefactor": 13.0}, {"step": "IrCp(CO)* → Ir(Cp)* + CO*", "rev-vdW-DF2": [-0.37, 0.06, 12.0, 12.1, 12.2], "r²SCAN+rVV10": [-0.42, 0.03, 12.3, 12.3, 12.4], "optB88-vdW": [-0.39, 0.05, 12.1, 12.2, 12.3], "RPBE": [-0.55, 0.04, 12.2, 12.3, 12.3], "bonds_at_the_saddle": "Ir–C 2.47 Å", "log10_prefactor": 12.6}, {"step": "Ir(Cp)* → Ir* + (Cp)*", "note": "Its top is the highest of several saddles.", "rev-vdW-DF2": [0.58, 1.16, -0.8, 1.2, 2.6], "r²SCAN+rVV10": [0.58, 1.19, -1.2, 0.9, 2.3], "optB88-vdW": [0.65, 1.24, -1.7, 0.4, 1.9], "RPBE": [1.27, 1.9, -8.7, -5.4, -3.0], "bonds_at_the_saddle": "Ir–C 2.44 Å", "log10_prefactor": 11.4}, {"step": "(Cp)* → cyclo[CCHCHCHCH]* + H*", "rev-vdW-DF2": [0.6, 1.15, 2.8, 4.7, 6.0], "r²SCAN+rVV10": [0.56, 1.15, 2.8, 4.7, 6.0], "optB88-vdW": [0.66, 1.21, 2.1, 4.1, 5.6], "RPBE": [0.68, 1.21, 2.2, 4.2, 5.6], "bonds_at_the_saddle": "C–H 1.57 Å", "log10_prefactor": 14.8}, {"step": "cyclo[CCHCHCHCH]* → CHCHCHCHC*", "rev-vdW-DF2": [-0.77, 0.88, 4.1, 5.6, 6.8], "r²SCAN+rVV10": [-0.87, 0.86, 4.3, 5.9, 7.0], "optB88-vdW": [-0.73, 0.92, 3.6, 5.3, 6.5], "RPBE": [-0.75, 0.9, 3.9, 5.5, 6.7], "bonds_at_the_saddle": "C–C 2.00 Å", "log10_prefactor": 13.4}, {"step": "CHCHCHCHC* → CCHCHCHC* + H*", "rev-vdW-DF2": [-0.17, 0.52, 9.1, 9.9, 10.5], "r²SCAN+rVV10": [-0.21, 0.49, 9.4, 10.2, 10.7], "optB88-vdW": [-0.2, 0.55, 8.8, 9.7, 10.3], "RPBE": [-0.25, 0.49, 9.4, 10.1, 10.7], "bonds_at_the_saddle": "C–H 1.32 Å", "log10_prefactor": 14.4}, {"step": "CO* → CO(g)", "times": "2", "rev-vdW-DF2": [2.18, 2.18, -6.5, -2.7, 0.0], "r²SCAN+rVV10": [2.43, 2.43, -9.2, -4.8, -1.8], "optB88-vdW": [2.13, 2.13, -6.0, -2.3, 0.4], "RPBE": [1.8, 1.8, -2.5, 0.7, 2.9], "log10_prefactor": 16.5}, {"step": "2 H* → H2*", "rev-vdW-DF2": [0.96, 1.01, 4.0, 6.0, 7.3], "r²SCAN+rVV10": [1.18, 1.19, 2.2, 4.4, 6.0], "optB88-vdW": [0.88, 0.95, 4.7, 6.5, 7.8], "RPBE": [0.77, 0.93, 4.9, 6.7, 7.9], "bonds_at_the_saddle": "H–H 0.76 Å", "log10_prefactor": 14.9}, {"step": "H2* → H2(g)", "rev-vdW-DF2": [0.05, 0.05, 11.1, 11.0, 11.0], "r²SCAN+rVV10": [0.06, 0.06, 11.0, 10.9, 10.9], "optB88-vdW": [0.06, 0.06, 11.0, 10.9, 10.9], "RPBE": [-0.02, 0.0, 11.8, 11.6, 11.5], "log10_prefactor": 11.4}, {"step": "Ir* → Ir(s)", "reaction_energy_eV": {"rev-vdW-DF2": -1.83, "r²SCAN+rVV10": -1.93, "optB88-vdW": -1.73, "RPBE": -1.72}}]}, {"dose": "O2", "sum": "CCHCHCHC* + 23/4 O2(g) → 5 CO2(g) + 3/2 H2O(g)", "steps": [{"step": "O2(g) → O2*", "times": "23/4", "rev-vdW-DF2": [-1.59, 0.0, 5.2, 5.1, 5.1], "r²SCAN+rVV10": [-1.55, 0.0, 5.2, 5.1, 5.1], "optB88-vdW": [-1.61, 0.0, 5.2, 5.1, 5.1], "RPBE": [-0.87, 0.0, 5.2, 5.1, 5.1]}, {"step": "O2* → 2 O*", "times": "23/4", "rev-vdW-DF2": [-2.37, 0.13, 11.9, 12.1, 12.3], "r²SCAN+rVV10": [-2.57, 0.22, 10.9, 11.3, 11.6], "optB88-vdW": [-2.37, 0.1, 12.2, 12.4, 12.5], "RPBE": [-2.16, 0.13, 11.8, 12.1, 12.2], "bonds_at_the_saddle": "O–O 1.68 Å", "log10_prefactor": 13.2}, {"step": "CCHCHCHC* + O* → CCHCH(O)CHC*", "rev-vdW-DF2": [0.71, 1.25, -1.2, 1.1, 2.8], "r²SCAN+rVV10": [0.72, 1.4, -2.8, -0.2, 1.6], "optB88-vdW": [0.77, 1.26, -1.2, 1.1, 2.7], "RPBE": [0.76, 1.26, -1.3, 1.0, 2.7], "bonds_at_the_saddle": "C–O 2.01 Å", "log10_prefactor": 12.1}, {"step": "CCHCH(O)CHC* → CCHCHO* + CHC*", "rev-vdW-DF2": [0.11, 0.87, 5.2, 6.7, 7.8], "r²SCAN+rVV10": [0.01, 0.9, 4.9, 6.5, 7.6], "optB88-vdW": [0.09, 0.84, 5.5, 7.0, 8.0], "RPBE": [-0.01, 0.87, 5.2, 6.8, 7.9], "bonds_at_the_saddle": "C–C 2.26 Å", "log10_prefactor": 14.4}, {"step": "CCHCHO* → CCHCO* + H*", "rev-vdW-DF2": [-0.08, 0.65, 7.9, 8.9, 9.6], "r²SCAN+rVV10": [-0.07, 0.68, 7.5, 8.5, 9.3], "optB88-vdW": [-0.04, 0.71, 7.1, 8.3, 9.1], "RPBE": [-0.16, 0.56, 8.8, 9.6, 10.2], "bonds_at_the_saddle": "C–H 1.46 Å", "log10_prefactor": 14.5}, {"step": "CCHCO* → CHC* + CO*", "rev-vdW-DF2": [-0.43, 0.69, 6.9, 8.1, 8.9], "r²SCAN+rVV10": [-0.61, 0.68, 7.0, 8.2, 9.0], "optB88-vdW": [-0.43, 0.67, 7.1, 8.3, 9.1], "RPBE": [-0.52, 0.69, 6.9, 8.2, 9.0], "bonds_at_the_saddle": "C–C 2.06 Å", "log10_prefactor": 14.2}, {"step": "CHC* + O* → CHCO*", "times": "2", "rev-vdW-DF2": [-0.66, 1.32, -1.1, 1.3, 3.0], "r²SCAN+rVV10": [-0.48, 1.48, -2.9, -0.1, 1.8], "optB88-vdW": [-0.74, 1.29, -0.9, 1.5, 3.2], "RPBE": [-0.95, 1.3, -1.0, 1.5, 3.1], "bonds_at_the_saddle": "C–O 2.00 Å", "log10_prefactor": 12.9}, {"step": "CHCO* → CO* + CH*", "times": "2", "rev-vdW-DF2": [-1.31, 0.41, 9.4, 10.1, 10.6], "r²SCAN+rVV10": [-1.49, 0.37, 9.9, 10.5, 10.9], "optB88-vdW": [-1.3, 0.44, 9.2, 9.9, 10.4], "RPBE": [-1.37, 0.39, 9.6, 10.3, 10.8], "bonds_at_the_saddle": "C–C 1.66 Å", "log10_prefactor": 13.7}, {"step": "CH* + O* → HCO*", "times": "2", "rev-vdW-DF2": [0.29, 1.7, -4.9, -1.7, 0.5], "r²SCAN+rVV10": [0.35, 1.84, -6.3, -2.9, -0.5], "optB88-vdW": [0.21, 1.69, -4.7, -1.6, 0.6], "RPBE": [0.12, 1.67, -4.5, -1.4, 0.8], "bonds_at_the_saddle": "C–O 1.88 Å", "log10_prefactor": 13.2}, {"step": "HCO* → CO* + H*", "times": "2", "rev-vdW-DF2": [-1.07, 0.51, 8.8, 9.6, 10.2], "r²SCAN+rVV10": [-1.16, 0.61, 7.7, 8.8, 9.5], "optB88-vdW": [-1.07, 0.5, 8.9, 9.7, 10.3], "RPBE": [-1.24, 0.36, 10.4, 10.9, 11.3], "bonds_at_the_saddle": "C–H 1.18 Å", "log10_prefactor": 14.1}, {"step": "CO* + O* → CO2*", "times": "5", "rev-vdW-DF2": [0.8, 1.28, -0.9, 1.5, 3.2], "r²SCAN+rVV10": [0.99, 1.42, -2.3, 0.4, 2.2], "optB88-vdW": [0.75, 1.3, -1.0, 1.4, 3.0], "RPBE": [0.36, 1.35, -1.5, 1.0, 2.7], "bonds_at_the_saddle": "O–C 1.76 Å", "log10_prefactor": 12.8}, {"step": "CO2* → CO2(g)", "times": "5", "rev-vdW-DF2": [0.17, 0.17, 12.3, 12.5, 12.6], "r²SCAN+rVV10": [0.26, 0.26, 11.4, 11.7, 11.9], "optB88-vdW": [0.22, 0.22, 11.8, 12.0, 12.2], "RPBE": [-0.1, 0.0, 13.0, 13.1, 13.1], "log10_prefactor": 14.0}, {"step": "H* + O* → OH*", "times": "3", "rev-vdW-DF2": [0.26, 1.18, 1.0, 3.1, 4.6], "r²SCAN+rVV10": [0.29, 1.33, -0.6, 1.8, 3.5], "optB88-vdW": [0.25, 1.21, 0.7, 2.9, 4.4], "RPBE": [0.2, 1.17, 1.1, 3.2, 4.7], "bonds_at_the_saddle": "O–H 1.43 Å", "log10_prefactor": 13.5}, {"step": "2 OH* → H2O* + O*", "times": "3/2", "rev-vdW-DF2": [-0.49, 0.0, 13.0, 13.1, 13.1], "r²SCAN+rVV10": [-0.47, 0.0, 13.0, 13.1, 13.1], "optB88-vdW": [-0.48, 0.0, 13.0, 13.1, 13.1], "RPBE": [-0.58, 0.0, 13.0, 13.1, 13.1], "bonds_at_the_saddle": "O–H 1.23 Å, H–O 1.20 Å", "log10_prefactor": 13.1}, {"step": "H2O* → H2O(g)", "times": "3/2", "rev-vdW-DF2": [0.53, 0.53, 10.0, 10.8, 11.3], "r²SCAN+rVV10": [0.7, 0.7, 8.2, 9.3, 10.1], "optB88-vdW": [0.52, 0.52, 10.1, 10.9, 11.4], "RPBE": [0.08, 0.08, 13.0, 13.1, 13.1], "log10_prefactor": 15.5}]}]}, "competing_reactions": {"fastest_steps_of_each_reactant_and_ligand": {"IrCp(CO)2*": [{"step": "IrCp(CO)2* → IrCp(CO)* + CO*", "values": "as above"}, {"step": "IrCp(CO)2* → Ir(CO)2* + (Cp)*", "rev-vdW-DF2": [-0.21, 0.41, 9.0, 9.7, 10.2], "r²SCAN+rVV10": [-0.23, 0.41, 9.0, 9.7, 10.2], "optB88-vdW": [-0.23, 0.43, 8.7, 9.5, 10.0], "RPBE": [-0.46, 0.43, 8.7, 9.5, 10.0], "bonds_at_the_saddle": "Ir–C 2.40 Å", "log10_prefactor": 13.3}, {"step": "IrCp(CO)2* → Ir(cyclo[CCHCHCHCH])(CO)2* + H*", "rev-vdW-DF2": [-0.34, 0.69, 7.1, 8.2, 9.0], "r²SCAN+rVV10": [-0.44, 0.62, 7.9, 8.9, 9.5], "optB88-vdW": [-0.29, 0.8, 5.9, 7.3, 8.2], "RPBE": [-0.31, 0.69, 7.2, 8.3, 9.0], "bonds_at_the_saddle": "C–H 1.44 Å", "log10_prefactor": 14.3}, {"step": "IrCp(CO)2* → IrCp(CO)2(g)", "rev-vdW-DF2": [3.55, 3.55, -18.5, -11.9, -7.3], "r²SCAN+rVV10": [4.08, 4.08, -24.1, -16.6, -11.3], "optB88-vdW": [3.45, 3.45, -17.4, -11.0, -6.6], "RPBE": [1.36, 1.36, 4.8, 7.3, 9.1], "log10_prefactor": 19.3}], "O2*": [{"step": "O2* → 2 O*", "values": "as above"}, {"step": "O2* → O2(g)", "rev-vdW-DF2": [1.59, 1.59, 0.3, 3.2, 5.1], "r²SCAN+rVV10": [1.55, 1.55, 0.8, 3.6, 5.5], "optB88-vdW": [1.61, 1.61, 0.2, 3.0, 5.0], "RPBE": [0.87, 0.87, 8.0, 9.5, 10.5], "log10_prefactor": 17.2}], "NH3*": [{"step": "NH3* → NH3(g)", "rev-vdW-DF2": [1.3, 1.3, 2.8, 4.9, 6.5], "r²SCAN+rVV10": [1.48, 1.48, 0.9, 3.4, 5.2], "optB88-vdW": [1.28, 1.28, 3.1, 5.2, 6.7], "RPBE": [0.74, 0.74, 8.8, 9.9, 10.7], "log10_prefactor": 16.4}, {"step": "NH3* + O* → NH2* + OH*", "rev-vdW-DF2": [0.56, 1.03, 2.9, 4.5, 5.7], "r²SCAN+rVV10": [0.54, 1.13, 1.8, 3.6, 4.9], "optB88-vdW": [0.59, 1.02, 3.0, 4.6, 5.8], "RPBE": [0.64, 0.96, 3.6, 5.1, 6.2], "bonds_at_the_saddle": "N–H 1.41 Å, H–O 1.12 Å", "log10_prefactor": 13.6}, {"step": "NH3* + NH* → 2 NH2*", "rev-vdW-DF2": [0.52, 1.02, 2.5, 4.2, 5.4], "r²SCAN+rVV10": [0.5, 1.08, 2.0, 3.7, 5.0], "optB88-vdW": [0.53, 1.02, 2.5, 4.2, 5.4], "RPBE": [0.59, 1.04, 2.4, 4.1, 5.3], "bonds_at_the_saddle": "N–H 1.23 Å, H–N 1.35 Å", "log10_prefactor": 13.2}, {"step": "NH3* → NH2* + H*", "rev-vdW-DF2": [0.3, 1.32, 0.7, 2.7, 4.2], "r²SCAN+rVV10": [0.25, 1.41, -0.3, 2.0, 3.6], "optB88-vdW": [0.33, 1.33, 0.5, 2.6, 4.1], "RPBE": [0.44, 1.38, 0.0, 2.2, 3.8], "bonds_at_the_saddle": "N–H 1.66 Å", "log10_prefactor": 14.3}], "(Cp)*": [{"step": "(Cp)* → cyclo[CCHCHCHCH]* + H*", "values": "as above"}, {"step": "(Cp)* → CHCHCHCHCH*", "rev-vdW-DF2": [0.11, 1.13, 1.6, 3.7, 5.1], "r²SCAN+rVV10": [0.09, 1.17, 1.3, 3.4, 4.8], "optB88-vdW": [0.15, 1.19, 1.0, 3.2, 4.7], "RPBE": [0.19, 1.21, 0.9, 3.0, 4.5], "bonds_at_the_saddle": "C–C 2.02 Å", "log10_prefactor": 13.6}, {"step": "(Cp)* + O* → cyclo[CCHCHCHCH]* + OH*", "rev-vdW-DF2": [0.86, 1.69, -3.2, -0.3, 1.7], "r²SCAN+rVV10": [0.85, 1.81, -4.5, -1.3, 0.9], "optB88-vdW": [0.92, 1.71, -3.4, -0.5, 1.6], "RPBE": [0.88, 1.71, -3.5, -0.5, 1.5], "bonds_at_the_saddle": "C–H 1.52 Å, H–O 1.18 Å", "log10_prefactor": 14.5}], "CO*": [{"step": "CO* → CO(g)", "values": "as above"}, {"step": "CO* → C* + O*", "rev-vdW-DF2": [1.25, 3.12, -20.5, -14.8, -10.8], "r²SCAN+rVV10": [1.18, 3.24, -21.8, -15.9, -11.8], "optB88-vdW": [1.36, 3.23, -21.7, -15.8, -11.7], "RPBE": [1.66, 3.49, -24.5, -18.1, -13.6], "bonds_at_the_saddle": "C–O 1.82 Å", "log10_prefactor": 12.6}]}, "the_precursor_alone": {"about": "One dose and purge of the precursor on the clean face at 400 °C, in rev-vdW-DF2's simulation.", "gases_given_off_less_taken_up_per_nm2": {"CO(g)": 8.4, "IrCp(CO)2(g)": -4.2, "H2(g)": 3.7, "CpH(g)": 0.31}, "left_on_each_nm2": {"CCHCHCHC*": 3.9}, "one_of_its_routes": "IrCp(CO)2(g) → Ir(s) + CCHCHCHC* + 2 CO(g) + H2(g)", "steps": [{"step": "IrCp(CO)2(g) → IrCp(CO)2*", "values": "as above"}, {"step": "IrCp(CO)2* → IrCp(CO)* + CO*", "values": "as above"}, {"step": "IrCp(CO)* → Ir(Cp)* + CO*", "values": "as above"}, {"step": "Ir(Cp)* → Ir* + (Cp)*", "values": "as above"}, {"step": "(Cp)* → cyclo[CCHCHCHCH]* + H*", "values": "as above"}, {"step": "cyclo[CCHCHCHCH]* → CHCHCHCHC*", "values": "as above"}, {"step": "CHCHCHCHC* → CCHCHCHC* + H*", "values": "as above"}, {"step": "CO* → CO(g)", "times": "2", "values": "as above"}, {"step": "2 H* → H2*", "values": "as above"}, {"step": "H2* → H2(g)", "values": "as above"}, {"step": "Ir* → Ir(s)", "values": "as above"}]}, "by_thermodynamics": {"about": "Each reactant's most favourable overall reaction by itself or with the film, whatever its rate, among the calculated solids and this network's gases, by rev-vdW-DF2's free energy at 300 °C.", "IrCp(CO)2": {"reaction": "IrCp(CO)2(g) → Ir(s) + 19/4 C(s) + CO2(g) + 5/4 CH4(g)", "electronic energy, and free energy at 200, 300 and 400 °C with each gas at 1 bar, in eV": {"rev-vdW-DF2": [-3.67, -4.13, -4.22, -4.3], "r²SCAN+rVV10": [-3.79, -4.25, -4.34, -4.42], "optB88-vdW": [-3.68, -4.13, -4.22, -4.31], "RPBE": [-2.6, -3.05, -3.14, -3.23]}, "agreement": "The functionals agree on the sign at 300 °C, where they differ by up to 1.20 eV, or 30% of its mean size."}, "O2": {"reaction": "Ir(s) + O2(g) → IrO2(s)", "electronic energy, and free energy at 200, 300 and 400 °C with each gas at 1 bar, in eV": {"rev-vdW-DF2": [-2.81, -1.81, -1.61, -1.41], "r²SCAN+rVV10": [-2.98, -1.98, -1.78, -1.58], "optB88-vdW": [-3.06, -2.06, -1.87, -1.67], "RPBE": [-1.8, -0.8, -0.61, -0.41]}, "agreement": "The functionals agree on the sign at 300 °C, where they differ by up to 1.26 eV, or 86% of its mean size."}, "NH3": {"reaction": "NH3(g) → 3/2 H2(g) + 1/2 N2(g)", "electronic energy, and free energy at 200, 300 and 400 °C with each gas at 1 bar, in eV": {"rev-vdW-DF2": [0.84, -0.01, -0.12, -0.24], "r²SCAN+rVV10": [0.99, 0.14, 0.03, -0.09], "optB88-vdW": [0.77, -0.08, -0.19, -0.31], "RPBE": [0.8, -0.05, -0.16, -0.28]}, "agreement": "The functionals disagree on the sign at 300 °C, where they differ by up to 0.22 eV, or 176% of its mean size."}}, "decomposition_in_the_gas": {"method": "Single points in Gaussian bases in our DFT code, on PBE0-D3(BJ) structures, for the single steps that a search with the learned potential OrbMol-v2 found likeliest. Saddles have transition-state theory's rates, and bonds that break without one a ceiling, from rejoining at every collision. The rates are for 10 Pa of the vapour in 100 Pa of N2, and are forward ones alone, so less is lost where the products rejoin. Surfaces, chains and routes of several steps aren't counted, and can be far faster. Against 5 measured rates of silanes' and aluminium alkyls' eliminations at high pressure, the rates were off by a mean factor of 18.1 in ωB97M-V, 19.8 in PBE0-D3(BJ) and 86.0 in r²SCAN-D4. As free-energy barriers, in ωB97M-V, 8 differences between them of over 0.2 eV (0.68 on average) were 29% off, and 100% had the right sign. So ωB97M-V missed our pass mark (tenfold, with differences under 50% off and 85% right in sign). No transition metal's rate was checked, nor the slowing at low pressure. These rates aren't in the simulation.", "IrCp(CO)2": {"fastest_at_400_°C": "IrCp(CO)2 → IrCp(CO) + CO", "doubts": ["Some of these results are doubtful; see the notes after them."], "log10 of a ceiling on the calculated channels' forward rate per second at 200, 300 and 400 °C": {"ωB97M-V": [-11.3, -6.1, -2.4], "PBE0-D3(BJ)": [-14.3, -8.5, -4.5], "r²SCAN-D4": [-14.4, -8.6, -4.6], "ωB97M(2)": [-14.0, -8.3, -4.4], "CCSD(T)": [-12.7, -7.2, -3.4]}, "notes_on_the_results": {"doubts": ["The fastest channel, IrCp(CO)2 → IrCp(CO) + CO, needs a change of spin, so its real rate may be lower by many powers of ten."]}}, "O2": {"fastest_at_400_°C": "O2 → 2 O", "log10 of a ceiling on the calculated channels' forward rate per second at 200, 300 and 400 °C": {"ωB97M-V": [-48.3, -38.7, -32.0], "PBE0-D3(BJ)": [-49.1, -39.4, -32.5], "r²SCAN-D4": [-51.4, -41.2, -34.1], "ωB97M(2)": [-47.9, -38.4, -31.7], "CCSD(T)": [-45.8, -36.6, -30.2]}}, "NH3": {"fastest_at_400_°C": "NH3 → NH2 + H", "log10 of a ceiling on the calculated channels' forward rate per second at 200, 300 and 400 °C": {"ωB97M-V": [-38.2, -29.6, -23.6], "PBE0-D3(BJ)": [-36.8, -28.6, -22.7], "r²SCAN-D4": [-36.3, -28.1, -22.3], "ωB97M(2)": [-38.4, -29.8, -23.8], "CCSD(T)": [-37.9, -29.4, -23.5]}}}}, "simulated_growth": {"about": "Simulated every 25 °C. Growth is the metal's atoms a nm² in the last cycle, and counts from 0.15. It's unlimited, as in chemical vapour deposition, if it's over 30 or if a dose of the precursor by itself still deposits over a quarter as much after 200 to 1,900 s of it, on the shared steps, which lack any traps or routes that this cycle's add. That deposit may then still be changing, by tenfold or more. What one reactant deposits otherwise is named at about that share, and etching is a net loss of the metal. Such rates assume an endless supply of gas. Self-limited growth needn't be saturated, since the cycle may clear the residues that stop a reactant by itself. A window is where growth is self-limited, the metal's share of the deposit is within 9 at.% of the film's, the precursor doesn't go on depositing with its residues, and no foreign solid is named. One is named only if it's favoured at the end of every dose (in unlimited growth, of the precursor's), among the elements and the incomplete set of compounds, nearly all binary, that were calculated. The face also has to hold over one atom a nm² of each of its foreign elements, even if only in whole ligands, so a solid may be favoured within a window too. Of several, the one that gains most for each of its atoms is named, though another may be more stable. All four functionals put every checked deposition from a halide, a carbonyl or RuO4 too far uphill, by about half of its enthalpy's mean size, so a lack of growth, or etching, may be false even where they agree.", "doubt": "As the precursor lands, a ligand already lets go of much of its hold on the metal, so its binding includes that, and its first barriers aren't those of the whole molecule. Whether a search finds such a form is partly chance, and can make similar precursors' binding differ by over 2 eV. The precursor's carbon has no sink in the model's main runs, so any that stays shuts the face, and limits the growth by assumption. A lack of deposition by the precursor alone, or a window's upper end, is therefore no sign that it's stable. In the other limit, if its carbon can also become graphite with no barrier, which may be too easy, the precursor alone first goes on depositing at 450 °C in rev-vdW-DF2. Only bare C atoms and chains become graphite, so any other fragments can jam the face, and delay that by over 100 K. IrO2 or IrO3 leaves as fast as its vapour pressure in the model allows at 325 to 650 °C in rev-vdW-DF2; 500 to 650 °C in r²SCAN+rVV10; 325 to 650 °C in optB88-vdW. That rate is an upper bound, and the pressure can be several powers of ten off, so any etching, onset or end of growth there is unsure. Up to 400 °C the film is etched as IrO3 in only some functionals (400 °C in rev-vdW-DF2; 50 to 400 °C in RPBE), so that may be their error. At 50 °C that gas's vapour pressure is about 1e-21 Pa in rev-vdW-DF2, 1e-30 Pa in r²SCAN+rVV10, 1e-22 Pa in optB88-vdW and 1e2 Pa in RPBE. Whether rev-vdW-DF2 has a window rests on which adsorbates are assumed to crowd each other.", "rev-vdW-DF2": {"outcomes": {"50 to 200 °C": "no growth of Ir, with solid C favoured", "225 to 375 °C": "self-limited growth", "400 to 650 °C": "etching"}, "°C": [100, 150, 200, 250, 300, 350, 400], "Ir in a cycle": [0, 0, 0, 5.5, 4.7, 3.8, -2.7], "Ir from the precursor alone, with no sink for its carbon": [0, 0.024, 0, 0, 0, 0, 0], "Ir from the precursor alone, if its residues can form solids, and its carbon graphite, with no barrier": [0, 0.024, 0, 0, 0, 0, 0], "still_changing_in_the_last_cycle": "225 °C", "C left in broken ligands by its first dose": [8.5, 6.3, 13, 19, 19, 19, 19], "at_200_°C_where_the_cycles_give_no_growth": {"left_on_each_nm2": {"O*": 11, "CCHCHC*": 4.4}}}, "r²SCAN+rVV10": {"outcomes": {"50 to 200 °C": "no growth of Ir, with solid C favoured", "225 to 575 °C": "self-limited growth", "600 to 650 °C": "etching"}, "°C": [100, 150, 200, 250, 300, 350, 400], "Ir in a cycle": [0, 0, 0, 1.1, 3.1, 4.8, 4.4], "Ir from the precursor alone, with no sink for its carbon": [0, 0.024, 0, 0, 0, 0, 0], "Ir from the precursor alone, if its residues can form solids, and its carbon graphite, with no barrier": [0, 0.024, 0, 0, 0, 0, 0], "still_changing_in_the_last_cycle": "200 to 225 °C", "earlier_cycles_that_did_grow_where_the_last_doesn't,_if_ten_or_more": {"200 °C": 21}, "C left in broken ligands by its first dose": [5.2, 5.3, 6.8, 19, 19, 19, 19], "at_200_°C_where_the_cycles_give_no_growth": {"left_on_each_nm2": {"N*": 7.1, "CCHCHC*": 4.4, "NH*": 0.053}, "most_limiting_step": "None was confirmed. Making IrCp(CO)2* → IrCp(CO)* + CO* ten times faster both ways raises the growth a few cycles later from 0.00067 to 0.0015, the most of 55 tried that pile up no residue, but that gain fades. Over the last 20 of 200 more cycles the mean growth is 3.8e-05 with that haste, and 3.3e-05 without. No other step was followed so long."}}, "optB88-vdW": {"outcomes": {"50 to 225 °C": "no growth of Ir, with solid C favoured", "250 to 400 °C": "self-limited growth", "425 to 650 °C": "etching"}, "°C": [100, 150, 200, 250, 300, 350, 400], "Ir in a cycle": [0, 0, 0, 0.84, 4.7, 4.2, 2.2], "Ir from the precursor alone, with no sink for its carbon": [0, 0.019, 0, 0, 0, 0, 0], "Ir from the precursor alone, if its residues can form solids, and its carbon graphite, with no barrier": [0, 0.019, 0, 0, 0, 0, 0], "C left in broken ligands by its first dose": [2.9, 2.2, 2.5, 17, 19, 19, 19], "at_225_°C_where_the_cycles_give_no_growth": {"left_on_each_nm2": {"O*": 9.6, "CCHCHC*": 4.4, "IrO3*": 0.19}}}, "RPBE": {"outcomes": {"50 to 300 °C": "etching, with solid C favoured", "325 to 650 °C": "etching"}, "°C": [100, 150, 200, 250, 300, 350, 400], "Ir in a cycle": [-38, -190, -310, -1100, -4600, -16000, -44000], "Ir from the precursor alone, with no sink for its carbon": [0, 0, 0, 0, 0.0099, 0.014, 0], "Ir from the precursor alone, if its residues can form solids, and its carbon graphite, with no barrier": [0, 0, 0, 0, 0.01, 0.017, 2.1], "still_changing_in_the_last_cycle": "150 to 200 °C", "C left in broken ligands by its first dose": [0, 0, 0, 0.023, 0.49, 5.5, 13]}, "rev-vdW-DF2, if every adsorbate crowds every other": {"50 to 125 °C": "no growth of Ir, with solid IrO2 favoured", "150 to 325 °C": "no growth of Ir, with solid C favoured", "350 to 475 °C": "etching, with solid C favoured", "500 to 650 °C": "etching"}}, "one_simulated_cycle": {"about": "Cycle 5 of rev-vdW-DF2's simulation at 300 °C, on each nm². Only the largest amounts are given.", "doses": [{"dose": "IrCp(CO)2", "gases_given_off_less_taken_up": {"CO(g)": 9.3, "IrCp(CO)2(g)": -4.7, "H2(g)": 3.5, "CpH(g)": 0.79, "N2(g)": 0.059, "HCN(g)": 0.03, "C2H2(g)": 0.0069}, "left_after_its_purge": {"N*": 5.6, "CCHCHCHC*": 3.9}}, {"dose": "O2", "gases_given_off_less_taken_up": {"O2(g)": -25, "CO2(g)": 17, "H2O(g)": 4.7, "NO(g)": 1.8, "N2(g)": 1.6, "H2(g)": 0.53, "C2H2(g)": 0.51}, "left_after_its_purge": {"O*": 9.4, "CN*": 0.73}}, {"dose": "NH3", "gases_given_off_less_taken_up": {"H2O(g)": 9.2, "NH3(g)": -7.7, "H2(g)": 2.0, "N2(g)": 0.86, "HCN(g)": 0.81, "NO(g)": 0.18}, "left_after_its_purge": {"N*": 5.7}}]}, "simulated_window_up_to_400_°C": {"rev-vdW-DF2": "225 to 375 °C", "r²SCAN+rVV10": "225 to 400 °C", "optB88-vdW": "250 to 400 °C", "RPBE": "none", "agreement": "The functionals disagree on whether there is one.", "rev-vdW-DF2, if every adsorbate crowds every other": "none", "rev-vdW-DF2, if the steps whose tops weren't found have no barrier": "225 to 375 °C", "what the precursor's own deposition leaves of each window if its carbon can also become graphite with no barrier": {"rev-vdW-DF2": "225 to 375 °C", "r²SCAN+rVV10": "225 to 400 °C", "optB88-vdW": "250 to 400 °C"}, "caveat": "Within rev-vdW-DF2's window, a long dose of the precursor by itself favours solid C. It might go on decomposing on that solid, which the model can't show, so a real window may end far lower.", "solids_within_a_cycle": "At 300 °C rev-vdW-DF2 favours solid C after IrCp(CO)2, by 1.24 eV an atom; and IrO2 after O2, by 0.42 eV an atom. The model keeps such atoms on top, for another dose to remove, so a real film may be less pure, or that solid."}}